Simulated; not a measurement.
{"formula": "YIr3", "space_group": "R-3m", "property": "Mössbauer parameters", "of": {"nucleus": "193Ir"}, "method": {"name": "r²SCAN", "program": "dft", "known_error": "These runs use's own PAW data, which differ from the ground state's."}, "notes": ["Spin–orbit coupling is left out, which can move the gradients at and beside Ir. In our tests it moved some heavy elements' by next to nothing, and Bi's in Bi₂Se₃ by over half.", "The remaining notes are on the crystal's structure and ground state.", "A real form can lie above another if it is made at high pressure or temperature. DFT can also misrank two forms, as r²SCAN puts rutile above anatase, and hcp Co above bcc."], "caution": "The crystal's structure or ground state is in some doubt; see the notes after the results.", "structure": {"cell": {"a": 5.276, "c": 26.2}, "sites": [["Y", "3a", 0, 0, 0], ["Y", "6c", 0, 0, 0.1391], ["Ir", "3b", 0, 0, 0.5], ["Ir", "6c", 0, 0, 0.3325], ["Ir", "18h", 0.1658, 0.8342, 0.4151]], "relaxed_in": "r²SCAN", "starting_structure": "a calculated one from the Materials Project"}, "values": {"sites": {"Ir1": {"isomer_shift_mm_per_s": 0.88, "quadrupole_splitting_mm_per_s": -2.87, "Vzz_1e21_V_per_m2": -18.6, "asymmetry": 0, "Vzz_axis": "along c"}, "Ir2": {"isomer_shift_mm_per_s": 0.47, "quadrupole_splitting_mm_per_s": -1.71, "Vzz_1e21_V_per_m2": -11.1, "asymmetry": 0, "Vzz_axis": "along c"}, "Ir3": {"isomer_shift_mm_per_s": 1.07, "quadrupole_splitting_mm_per_s": -2.71, "Vzz_1e21_V_per_m2": -17.1, "asymmetry": 0.41, "Vzz_axis": "at 33° to its shortest bond (to Ir)"}}, "mean_isomer_shift_mm_per_s": 0.92}, "ground_state": {"method": "r²SCAN", "program": "dft", "energy_above_hull_meV_per_atom": 12, "magnetic_order": "none"}, "notes_on_the_results": {"notes": ["The parameters are for atoms at rest. Velocities are for the γ ray of 73 keV. The splitting has the sign of eQVzz, for the ground level's tabulated quadrupole moment Q of +751 mb (Stone, IAEA, INDC(NDS)-0833, 2021). A site's number counts its element's sites in the structure's order.", "By Löwdin's projections in the DFT code, Ir1's d orbitals hold 7.98 electrons, and dxy + dx²−y² − (dxz + dyz)/2 − dz² is +0.26, with z along the axis of Vzz; Ir2's d orbitals hold 7.98 electrons, and dxy + dx²−y² − (dxz + dyz)/2 − dz² is +0.38, with z along the axis of Vzz; Ir3's d orbitals hold 7.93 electrons, and dxy + dx²−y² − (dxz + dyz)/2 − dz² is +0.23, with z along the axis of Vzz. These counts move charge from anions to cations, so they compare only between sites with like neighbours, and to about 0.03 electron. A positive imbalance makes Vzz more positive, but uneven p orbitals, which aren't counted, often outweigh it.", "The isomer shift is against Ir metal, from the density at the nucleus by a straight line that is fitted to the measured shifts of 7 sites. So few sites make the known error itself unsure, and five of them are complex ions, which we calculated in salts of our own choice.", "The remaining notes are on the crystal's structure and ground state.", "Another structure of this formula, one built by analogy with a form of YRh₃, in space group P6_3/mmc, lies 8 meV per atom below the crystal."]}, "run_times": {"this_property": ["r²SCAN single point with electric field gradients (12 atoms, 864 k-points): 75 s on 4 vCPUs (Intel Xeon).", "r²SCAN single point with electric field gradients on a coarser k-mesh as a check (12 atoms, 500 k-points): 39 s on 4 vCPUs (Intel Xeon).", "r²SCAN single point (12 atoms, 500 k-points): 29 s on 4 vCPUs (AMD EPYC).", "Together these used 9.5 vCPU-minutes."]}}